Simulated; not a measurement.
{"formula": "NdTeCl", "space_group": "P4/nmm", "property": "large polarons", "method": {"name": "r²SCAN+rVV10, by Fröhlich's model and Feynman's solution of it, from the band masses, the Born charges and the vibrations at Γ, with the response to a field in r²SCAN", "program": "our DFT code", "known_error": "In our tests on six simple semiconductors and halides, the electrons' coupling lay within 20% of the value that follows from measurements in five (listed by Devreese, arXiv:cond-mat/0004497) and was half of it in CuCl (whose measured phonon we took from memory), and holes, edges of d or f bands and compounds of Pb, Bi or Po weren't tested; none of those tests used our PAW files with 4f in the core."}, "notes": ["Spin–orbit coupling is left out. Where an edge is made of the levels of Te, other than s levels, it can change that carrier's mass severalfold, and the other values change with the mass.", "With 4f held in the core, the band edges are those of the other electrons, and the real crystal may have a 4f level between them.", "Masses are in electron masses, at the polar phonons' energy from each band edge, and α is the Fröhlich coupling. The model leaves out short-range forces, which can trap a carrier whatever its α.", "The remaining notes are on the crystal's structure and ground state.", "Nd is calculated as trivalent, with its 4f electrons held in the core, so their moment and levels are left out. Its PAW file is pslibrary's, regenerated with an added f projector that was set by agreement with VASP.", "With spin–orbit coupling a gap in r²SCAN+rVV10 is usually too narrow, so it needn't be nearer the real one than the gap without.", "The ground state's values with spin–orbit coupling are our DFT code's without it, plus the changes that VASP finds in r²SCAN, since our DFT code can't add it with our PAW files that hold 4f electrons in the core."], "caution": "Some of these results are doubtful; see the notes after them.", "structure": {"origin_choice": 2, "cell": {"a": 4.453, "c": 8.188}, "sites": [["Nd", "2c", 0.25, 0.25, 0.2393], ["Te", "2c", 0.25, 0.25, 0.6357], ["Cl", "2a", 0.75, 0.25, 0]], "relaxed_in": "r²SCAN+rVV10", "starting_structure": "a calculated one from the Materials Project"}, "values": {"electron_frohlich_coupling": 0.944, "electron_polaron_binding_meV": 22, "electron_polaron_mass_m_e": 0.45, "hole_frohlich_coupling": 1.06, "hole_polaron_binding_meV": 25, "hole_polaron_mass_m_e": 0.53, "mean_longitudinal_polar_phonon_meV": 23}, "ground_state": {"method": "r²SCAN+rVV10", "program": "our DFT code", "energy_above_hull_meV_per_atom": 0, "magnetic_order_without_4f_moments": "none"}, "notes_on_the_results": {"notes": ["ε∞ is 8.20 and ε₀ is 16.4, and 1/ε∞ − 1/ε₀, as a mean over directions, is 0.0608. The longitudinal polar modes that screen most lie between 14 and 30 meV.", "Electrons, at Γ: the conductivity mass is 0.38, and α uses ⟨√m⟩² = 0.40. Summed over the polar modes, α is 0.94, and with a mean phonon of 23 meV the length √(ħ/2mω) is 20.3 Å. The polaron is bound by 22.1 meV, and its mass is 0.45.", "Holes, at Γ: the conductivity mass is 0.41, and α uses ⟨√m⟩² = 0.51, over 2 bands. Summed over the polar modes, α is 1.06, and with a mean phonon of 23 meV the length √(ħ/2mω) is 18.0 Å. The polaron is bound by 25.1 meV, and its mass is 0.53. With the band's anisotropy, the coupling is taken to add to the polaron's mass as α = 1.34 would in a round band. By direction and band, the masses run from about 0.14 to 2.1 or more, so one mass stands for them only roughly.", "With so narrow a calculated gap, ε∞ and a light band's mass can be far off, and the polarons' values with them.", "The remaining notes are on the crystal's structure and ground state.", "The ground state's band edges weren't searched for again with spin–orbit coupling, so its gap with that may be too wide.", "At its size, the gap in r²SCAN+rVV10 is typically 20 to 40% too narrow, by our tests, and can be under half the real one."]}, "run_times": {"this_property": ["Our DFT code, r²SCAN+rVV10 finite-difference Γ-point phonons with their ground state (6 atoms, 216 k-points): 67 s on 16 vCPUs (AMD EPYC).", "Our DFT code, r²SCAN DFPT permittivity and Born charges with their ground state (6 atoms, 216 k-points, 288-point k-mesh for the field's response in a reduced basis, 1,440-point k-mesh for the sum of the electric susceptibility): 92 s on 16 vCPUs (AMD EPYC).", "Our DFT code, r²SCAN+rVV10 single point with band energies (6 atoms, 128 k-points, bands at 49 k-points): 11 s on 4 vCPUs (AMD EPYC).", "Together these used 43 vCPU-minutes."]}}